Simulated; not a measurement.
{"formula": "CaYGaO4", "space_group": "Pnma", "property": "orbital make-up of the electronic states", "method": {"name": "r²SCAN, with Löwdin's projections of the states", "program": "our DFT code", "known_error": "In our tests on 61 crystals, our DFT code and VASP agreed within 0.05 eV on a centre and 1 point on a share nine times in ten, but another choice of orbitals often changes a share by 10 to 60% of itself, and typically moves a centre by 0.1 eV, or by 0.3 for an early metal's d and 0.7 for a metal's p."}, "notes": ["Our DFT code projects the states on free atoms' orbitals, made orthogonal by Löwdin's method, and our own script averages over energy, so counts and shares are approximate.", "A shell's centre is the mean energy of the middle 80% of its filled states, over all its element's atoms, and its marks are the means around their 10% and 90% points. Its count includes its share of the bonds, so a formally empty shell has one too.", "What a shell has below the lowest energy that is counted, as in the 2s bands of N, O and F, is left out, so its count can be short.", "Energies are from the valence-band top, and states are counted down to −12 eV, or −17 for Ga 4s. A shell may have gaps between its marks, so its centre is a mean and needn't be a level. Weight in a distant band can pull a mark far out, and the centre too.", "The shares of the highest filled and the lowest empty state are means over any states that are degenerate with them. Those within 0.3 eV can differ, since a flatter band nearby can outweigh that state.", "The empty d shell of Ca is projected on for the shares, and not for the counts.", "The d shells of Ca and Y are wide enough to take in part of the neighbours' states, so their weight in the filled states can be too high.", "The remaining notes are on the crystal's structure and ground state.", "The gap in r²SCAN is typically 20 to 30% too narrow, by our tests."], "caution": "Some of these results are doubtful; see the notes after them.", "structure": {"cell": {"a": 11.355, "b": 6.56, "c": 5.284}, "sites": [["Ca", "4a", 0, 0, 0], ["Y", "4c", 0.2221, 0.25, 0.497], ["Ga", "4c", 0.4032, 0.25, 0.941], ["O", "4c", 0.0525, 0.25, 0.7068], ["O", "4c", 0.3994, 0.25, 0.2826], ["O", "8d", 0.1699, 0.5323, 0.2713]], "relaxed_in": "r²SCAN", "starting_structure": "a calculated one from the Materials Cloud three-dimensional crystals database, as copied in the data set Massive Atomic Diversity"}, "values": {"filled_shells": {"Y 4d": {"electrons_per_atom": 1.1, "centre_eV": -1.87, "lower_mark_eV": -3.6, "upper_mark_eV": -0.7}, "Ga 4s": {"electrons_per_atom": 0.6, "centre_eV": -6.1, "lower_mark_eV": -16.6, "upper_mark_eV": -4.2}, "Ga 4p": {"electrons_per_atom": 0.8, "centre_eV": -2.5, "lower_mark_eV": -3.1, "upper_mark_eV": -1.6}, "O 2p": {"electrons_per_atom": 5.1, "centre_eV": -1.31, "lower_mark_eV": -3.3, "upper_mark_eV": -0.3}}, "shares_within_0.3_eV_of_the_valence_band_top_percent": {"O 2p": 95, "Y 4d": 1, "Ca 3d": 1, "the rest": 3}, "shares_within_0.3_eV_of_the_conduction_band_bottom_percent": {"Ga 4s": 12, "O 2p": 8, "Ca 3d": 7, "Y 4d": 7, "Ga 4p": 1, "the rest": 65}, "shares_of_the_highest_filled_state_percent": {"O 2p": 98, "the rest": 2}, "shares_of_the_lowest_empty_state_percent": {"Ga 4s": 12, "Ca 3d": 7, "Y 4d": 6, "O 2p": 6, "Ga 4p": 1, "the rest": 69}}, "ground_state": {"method": "r²SCAN", "program": "our DFT code", "energy_above_hull_meV_per_atom": 0, "magnetic_order": "none"}, "notes_on_the_results": {"notes": ["The rest of the states lies in shells that aren't named, such as most elements' outer s, or in no orbital, as between the atoms. At the conduction-band bottom it is so large that the named shells are a poor description. Most metals' empty p shells aren't projected on, so their neighbours' counts and shares take in part of that weight."]}, "run_times": {"this_property": ["Our DFT code, r²SCAN single point with density of states, 2 runs (28 atoms, 60 k-points, 495-point k-mesh for the density of states): 37 to 40 s each on 16 vCPUs (AMD EPYC).", "Of these, the runs added for the analysis of the shells (methods run: r²SCAN) used 11 vCPU-minutes.", "Of these, the runs added for the analysis of the band edges (methods run: r²SCAN) used 9.9 vCPU-minutes.", "A calculation may also rest on runs that weren't added for it."]}}